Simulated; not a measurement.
{"formula": "TiNi", "space_group": "I4/mmm", "property": "magnetic ground state among collinear orders", "method": {"name": "r²SCAN", "program": "dft", "known_error": "On metals with no moment on V to Ni or in an f shell in our tests, it told rightly whether a magnet has a net moment or is an antiferromagnet in 4 of 7, gave moments to 7 of 18 that have no magnetic order, and made weak magnets' moments several times too large. Its competing phases and elements may have used one too. Put on one zero, their energies agreed within 0.13 meV per atom in nine of ten, but about one magnetic run in fifty ended in another state."}, "notes": ["The moments are spins alone, and a site's is that within a sphere whose radius is about 0.4 of its atom's shortest bond.", "A label such as Ti1 counts that element's sites, in the structure's order.", "r²SCAN can give a metal moments that are too large, or that the real one lacks, and can choose the wrong order."], "caution": "Some of these results are doubtful; see the notes after them.", "structure": {"cell": {"a": 6.094, "c": 11.546}, "sites": [["Ti", "2a", 0, 0, 0], ["Ti", "2b", 0, 0, 0.5], ["Ti", "4c", 0, 0.5, 0], ["Ti", "4d", 0, 0.5, 0.25], ["Ti", "4e", 0, 0, 0.229], ["Ni", "16m", 0.2231, 0.2231, 0.3695]], "relaxed_in": "r²SCAN", "starting_structure": "a calculated one from the Materials Project"}, "values": {"magnetic_order": "antiferromagnetic", "kind_of_order_is_decided_in_this_method": true, "net_moment_μB_per_formula_unit": 0.0, "site_moments_μB": {"Ti1": [0.96, -0.96], "Ti2": [0.03, -0.03], "Ti3": [0.28, -0.28], "Ti5": [0.14, -0.14], "Ni": [0.08, -0.08]}, "list_of_orders": [{"order": "the ground state's order (spins opposed in none of the Ti1–Ti1 pairs at 6.09 Å and all at 7.20 Å)", "energy_meV_per_magnetic_atom": -4.0}, {"order": "parallel spins", "energy_meV_per_magnetic_atom": 0}, {"order": "spins opposed in half of the Ti1–Ti1 pairs at 6.09 Å and half at 7.20 Å", "energy_meV_per_magnetic_atom": 9.1}, {"order": "spins opposed in half of the Ti1–Ti1 pairs at 6.09 Å and 3/4 at 7.20 Å", "energy_meV_per_magnetic_atom": 10.6}, {"order": "spins opposed in all of the Ti1–Ti1 pairs at 6.09 Å and half at 7.20 Å", "energy_meV_per_magnetic_atom": 29}]}, "ground_state": {"method": "r²SCAN", "program": "dft", "energy_above_hull_meV_per_atom": 47}, "notes_on_the_results": {"notes": ["By their coarse meshes of k-points, the list's energies can be several meV off.", "The crystal lies 47 meV per atom above another structure of this formula, one from the Materials Project in space group P2_1/m.", "Spins are parallel out to 6.09 Å, and opposed in all of the Ti1–Ti1 pairs at 7.20 Å and in none at 8.62 Å. That leaves out the Ti atoms with smaller moments. The spins form alternating (001) layers, 5.8 Å apart.", "This is the lowest state found from six collinear starts. The list's distances and energies, per magnetic atom, are from rougher runs with fewer k-points, on the structure relaxed from parallel spins. With the full k-points, and relaxed only where that promised a gain, this state lies 17.3 meV per magnetic atom below parallel spins. Relaxing this order promised next to no gain, so its structure is the one to which the parallel start relaxed. The list leaves out the state without moments, which lies at +241. The atoms that count as magnetic here are 1/8 of the Ti."]}}